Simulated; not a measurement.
{"material": "amorphous Sc₀.₈Al₀.₂O₁.₅ on Si", "family": "amorphous insulators on silicon, germanium and other cubic channels", "design": {"channel": "Si", "host": "Sc", "guest": "Al", "share": 0.2, "nitrogen": 0}, "what": "one cell of amorphous Sc₀.₈Al₀.₂O₁.₅", "formula": "Al9Sc35O66", "method": "Quenched from the melt with the learned potential PET-MAD, which also gave the vibrations, and relaxed with its cell in r²SCAN (our DFT code). The gap with vibrations is from one snapshot, so its difference from the gap at rest is noisy. A gap is at Γ. It passes over one filled level for every 20 anions, and up to as many empty ones that are spread over fewer than ten atoms. Our DFT code is version 0.2.0, and VASP is version 6.6.1, in our patched build r10. PET-MAD gives forces in two ways, as the gradient of its energy and by a quicker direct prediction, which needn't agree with it. This cell was quenched with the gradient, and the glasses in the method's own check against measurements with the direct forces. The optical permittivity is from r²SCAN in VASP.", "check_against_measurements": {"summary": "This method failed its check, against internal photoemission from one group on 12 channels and photoemission from seven groups on silicon. Between channels, a change in the insulator's conduction edge over the channel's valence edge was 0.68 eV off (root mean square), where 0.5 was allowed and predicting no change gives 0.70. A change of insulator was 0.69 eV off for electrons, against 0.64, and 0.87 for holes, against 0.92. Without silica, both were about twice as far off as predicting no change. Against internal photoemission, the conduction edges of insulators other than silica lay 0.5 eV too low on silicon, on average, and 0.5 eV too high on germanium. Barriers for holes were 0.7 eV too high on average, and Al₂O₃'s and HfO₂'s on silicon 0.9 to 2.3 eV too high. Nine of the alloy channels weren't compared, SiGe among them. The channel's gap, which the barrier for electrons subtracts, is unchecked, as are the density, the permittivity and the bonds.", "properties": {}}, "caveats": ["By our own rule, a cell is partly crystallised if its cations' strongest Bragg peak is over half a perfect crystal's. Glassy ones have 0.15 to 0.4 of it, and some lie between.", "The hybrid's gaps of these glasses can miss those of real films by about 2 eV either way. Silica's is 9.9 eV against a measured 8.9 (Afanas'ev and Stesmans, 2000)."], "quench_ps": 13.8, "partly_crystallised": false, "density_g_cm3": 3.531, "optical_permittivity_zz": 3.924, "gap_ev": {"r2scan": 4.305, "hse06": 5.553, "dielectric_dependent_pbe0": 6.369, "dielectric_dependent_pbe0_with_vibrations": 6.112}, "cations": {"Al": {"anions_around": 4.333, "median_bond_angstrom": 1.79}, "Sc": {"anions_around": 5.771, "median_bond_angstrom": 2.111}}, "largest_force_left_ev_angstrom": 0.023, "structure_from_learned_potential": {"lattice_angstrom": [[11.065, 0.0, 0.0], [0.0, 11.065, 0.0], [0.0, 0.0, 11.065]], "sites_fractional": [["O", 0.0368, 0.5119, 0.8608], ["Al", 0.3377, 0.2448, 0.0151], ["O", 0.3815, 0.1011, 0.4808], ["O", 0.5852, 0.9148, 0.1188], ["Sc", 0.9039, 0.4226, 0.7586], ["O", 0.8291, 0.842, 0.8627], ["Al", 0.6081, 0.419, 0.6631], ["O", 0.5347, 0.2586, 0.4368], ["O", 0.0325, 0.282, 0.7795], ["Sc", 0.0785, 0.8867, 0.3692], ["O", 0.8847, 0.5492, 0.2961], ["Sc", 0.4101, 0.986, 0.1049], ["O", 0.5008, 0.5088, 0.0482], ["Sc", 0.3875, 0.1792, 0.317], ["O", 0.9528, 0.1682, 0.0171], ["O", 0.2184, 0.4389, 0.6401], ["O", 0.0502, 0.9306, 0.0454], ["Sc", 0.3623, 0.4208, 0.7471], ["Al", 0.3163, 0.732, 0.2274], ["O", 0.0841, 0.6736, 0.5881], ["O", 0.2152, 0.0067, 0.7201], ["Al", 0.0091, 0.1544, 0.4183], ["Sc", 0.8121, 0.0704, 0.6659], ["O", 0.6018, 0.7303, 0.6588], ["Sc", 0.1065, 0.09, 0.1271], ["O", 0.5743, 0.7147, 0.9044], ["O", 0.3737, 0.6482, 0.5898], ["O", 0.38, 0.6308, 0.3394], ["Sc", 0.3387, 0.9572, 0.5733], ["Sc", 0.1453, 0.5952, 0.7438], ["O", 0.9795, 0.0157, 0.7416], ["O", 0.6442, 0.7312, 0.354], ["Sc", 0.3778, 0.4546, 0.2655], ["O", 0.7537, 0.3541, 0.6581], ["O", 0.8642, 0.3685, 0.9251], ["Sc", 0.8997, 0.5556, 0.9967], ["O", 0.2061, 0.8566, 0.5067], ["Sc", 0.5778, 0.1471, 0.8283], ["O", 0.7235, 0.9714, 0.3437], ["Sc", 0.634, 0.5526, 0.9296], ["O", 0.4937, 0.8752, 0.499], ["Sc", 0.9555, 0.586, 0.4731], ["Sc", 0.5507, 0.8987, 0.3244], ["O", 0.3893, 0.8671, 0.2452], ["O", 0.8092, 0.9642, 0.0724], ["O", 0.4148, 0.1227, 0.941], ["O", 0.4358, 0.0777, 0.7046], ["Sc", 0.0494, 0.3224, 0.9587], ["Sc", 0.5947, 0.3559, 0.111], ["O", 0.0008, 0.2967, 0.3463], ["O", 0.9976, 0.4359, 0.1101], ["O", 0.0394, 0.052, 0.2997], ["O", 0.1222, 0.5328, 0.3957], ["Sc", 0.1546, 0.3686, 0.4787], ["Sc", 0.6989, 0.0565, 0.19], ["O", 0.8355, 0.6891, 0.5535], ["O", 0.5928, 0.4964, 0.5242], ["O", 0.3085, 0.5908, 0.8287], ["O", 0.2985, 0.9263, 0.9616], ["O", 0.9747, 0.9216, 0.5123], ["O", 0.1286, 0.1855, 0.5205], ["O", 0.4941, 0.3045, 0.6778], ["Sc", 0.3321, 0.5367, 0.0043], ["Sc", 0.0851, 0.57, 0.212], ["O", 0.7817, 0.1259, 0.8499], ["O", 0.3237, 0.3679, 0.912], ["Sc", 0.2358, 0.6672, 0.4717], ["Sc", 0.7752, 0.7342, 0.7209], ["Sc", 0.719, 0.6092, 0.2318], ["O", 0.5754, 0.4607, 0.2746], ["O", 0.89, 0.1703, 0.5308], ["O", 0.2784, 0.085, 0.1927], ["O", 0.9276, 0.7991, 0.3098], ["O", 0.7668, 0.3549, 0.3933], ["O", 0.1696, 0.7398, 0.2916], ["Al", 0.3508, 0.9962, 0.8255], ["Sc", 0.6741, 0.8526, 0.9751], ["Sc", 0.9123, 0.8188, 0.1314], ["Sc", 0.9116, 0.0011, 0.9192], ["O", 0.9579, 0.4293, 0.5667], ["O", 0.7534, 0.2364, 0.1445], ["O", 0.1815, 0.2191, 0.0246], ["Sc", 0.1673, 0.8018, 0.9777], ["O", 0.4182, 0.2979, 0.1483], ["O", 0.1165, 0.7674, 0.8089], ["O", 0.2941, 0.7058, 0.0717], ["O", 0.7554, 0.9051, 0.6249], ["O", 0.6321, 0.2805, 0.9474], ["Sc", 0.0979, 0.1458, 0.6925], ["Al", 0.4967, 0.1769, 0.573], ["Al", 0.8439, 0.3231, 0.5251], ["Sc", 0.0823, 0.8666, 0.6581], ["O", 0.5221, 0.0833, 0.2426], ["O", 0.7399, 0.4829, 0.0922], ["O", 0.538, 0.5077, 0.7756], ["O", 0.4, 0.8622, 0.7368], ["O", 0.5956, 0.968, 0.8512], ["O", 0.6371, 0.1111, 0.634], ["Sc", 0.5753, 0.9258, 0.671], ["Al", 0.7946, 0.2348, 0.9762], ["O", 0.7972, 0.5763, 0.8269], ["O", 0.241, 0.4934, 0.1567], ["Al", 0.6138, 0.3879, 0.4087], ["Sc", 0.4515, 0.693, 0.7614], ["Sc", 0.8116, 0.8482, 0.4507], ["Sc", 0.5289, 0.6741, 0.4946], ["O", 0.0234, 0.6815, 0.0713], ["Sc", 0.8761, 0.3659, 0.2351], ["O", 0.3006, 0.3419, 0.3757], ["O", 0.7728, 0.7094, 0.0874]]}, "structure_after_r2scan": {"lattice_angstrom": [[11.164, 0.08, -0.19], [0.08, 11.214, -0.215], [-0.19, -0.215, 10.796]], "sites_fractional": [["O", 0.0336, 0.5117, 0.862], ["Al", 0.3357, 0.2475, 0.0096], ["O", 0.3899, 0.0986, 0.4708], ["O", 0.5861, 0.9101, 0.1289], ["Sc", 0.9009, 0.4217, 0.76], ["O", 0.8301, 0.8365, 0.8731], ["Al", 0.6089, 0.4164, 0.6669], ["O", 0.5391, 0.2603, 0.436], ["O", 0.0303, 0.2814, 0.7784], ["Sc", 0.0728, 0.8844, 0.3693], ["O", 0.8697, 0.546, 0.3052], ["Sc", 0.4105, 0.9878, 0.1058], ["O", 0.5038, 0.5127, 0.0517], ["Sc", 0.391, 0.1863, 0.313], ["O", 0.9539, 0.1704, 0.0221], ["O", 0.2168, 0.4432, 0.6368], ["O", 0.047, 0.9316, 0.0485], ["Sc", 0.365, 0.4227, 0.742], ["Al", 0.3186, 0.7376, 0.2308], ["O", 0.0876, 0.6744, 0.5869], ["O", 0.2125, 0.0126, 0.7177], ["Al", 0.0163, 0.158, 0.415], ["Sc", 0.8118, 0.066, 0.6606], ["O", 0.6008, 0.7308, 0.6643], ["Sc", 0.1085, 0.0927, 0.1261], ["O", 0.5638, 0.719, 0.9136], ["O", 0.3769, 0.6451, 0.587], ["O", 0.3851, 0.6351, 0.3378], ["Sc", 0.3372, 0.9636, 0.5672], ["Sc", 0.141, 0.591, 0.7451], ["O", 0.9775, 0.0124, 0.7471], ["O", 0.6461, 0.7356, 0.3578], ["Sc", 0.3835, 0.4566, 0.2655], ["O", 0.7533, 0.3486, 0.6556], ["O", 0.8633, 0.365, 0.9257], ["Sc", 0.8972, 0.556, 0.9989], ["O", 0.2037, 0.8557, 0.5092], ["Sc", 0.5756, 0.1449, 0.8261], ["O", 0.7205, 0.9745, 0.3559], ["Sc", 0.6336, 0.5626, 0.9364], ["O", 0.4879, 0.8697, 0.4994], ["Sc", 0.9562, 0.581, 0.4747], ["Sc", 0.5522, 0.8996, 0.3271], ["O", 0.3873, 0.8728, 0.246], ["O", 0.8051, 0.9661, 0.0783], ["O", 0.4113, 0.1218, 0.9389], ["O", 0.4358, 0.0762, 0.7008], ["Sc", 0.0474, 0.3216, 0.9628], ["Sc", 0.5953, 0.3563, 0.1068], ["O", 0.0035, 0.2949, 0.3427], ["O", 0.9973, 0.4403, 0.1149], ["O", 0.044, 0.0481, 0.3004], ["O", 0.1205, 0.5322, 0.3909], ["Sc", 0.158, 0.3683, 0.4717], ["Sc", 0.6983, 0.0595, 0.1988], ["O", 0.8396, 0.6885, 0.5554], ["O", 0.5955, 0.4951, 0.5282], ["O", 0.3092, 0.5913, 0.825], ["O", 0.2948, 0.9289, 0.9601], ["O", 0.9723, 0.9182, 0.5155], ["O", 0.1382, 0.1889, 0.5189], ["O", 0.497, 0.303, 0.6778], ["Sc", 0.3363, 0.5386, 0.0015], ["Sc", 0.0966, 0.5725, 0.206], ["O", 0.7807, 0.1216, 0.8483], ["O", 0.326, 0.368, 0.907], ["Sc", 0.2342, 0.6685, 0.4726], ["Sc", 0.776, 0.7315, 0.7221], ["Sc", 0.7146, 0.6079, 0.2331], ["O", 0.5785, 0.4616, 0.2775], ["O", 0.9046, 0.1701, 0.5362], ["O", 0.2802, 0.0896, 0.192], ["O", 0.9244, 0.797, 0.3045], ["O", 0.7685, 0.3431, 0.3897], ["O", 0.1726, 0.7387, 0.2918], ["Al", 0.3473, 0.9998, 0.8249], ["Sc", 0.6696, 0.8545, 0.9781], ["Sc", 0.9074, 0.8166, 0.1226], ["Sc", 0.9073, 0.9996, 0.9223], ["O", 0.9557, 0.4295, 0.5693], ["O", 0.7525, 0.2357, 0.1426], ["O", 0.1827, 0.2194, 0.0211], ["Sc", 0.1674, 0.8065, 0.982], ["O", 0.421, 0.3018, 0.1452], ["O", 0.1164, 0.7661, 0.8111], ["O", 0.2923, 0.7055, 0.0722], ["O", 0.7541, 0.9006, 0.628], ["O", 0.6326, 0.281, 0.9408], ["Sc", 0.086, 0.1437, 0.6867], ["Al", 0.5008, 0.1757, 0.5681], ["Al", 0.8476, 0.3189, 0.5255], ["Sc", 0.086, 0.8668, 0.6619], ["O", 0.5234, 0.0898, 0.2352], ["O", 0.7397, 0.478, 0.0934], ["O", 0.5375, 0.5093, 0.7784], ["O", 0.3971, 0.866, 0.7343], ["O", 0.5955, 0.9689, 0.8558], ["O", 0.6359, 0.1052, 0.6321], ["Sc", 0.5744, 0.9219, 0.6698], ["Al", 0.7945, 0.2347, 0.9743], ["O", 0.7926, 0.5736, 0.8278], ["O", 0.2461, 0.4925, 0.1504], ["Al", 0.6195, 0.3853, 0.4098], ["Sc", 0.4471, 0.6979, 0.7621], ["Sc", 0.8106, 0.8418, 0.4494], ["Sc", 0.5281, 0.6717, 0.4927], ["O", 0.0216, 0.6816, 0.0695], ["Sc", 0.8733, 0.3681, 0.2318], ["O", 0.3054, 0.3483, 0.3742], ["O", 0.7698, 0.7011, 0.0818]]}, "run_times": ["r²SCAN and HSE06 on the channel's crystal in our DFT code (8 atoms): 26 s on 16 vCPUs (Intel Xeon).", "melt and quench of the insulator on the channel with PET-MAD, 10 runs (229 atoms): 603 to 1,257 s each on 16 vCPUs (AMD EPYC, Intel Xeon).", "r²SCAN relaxation of the stack in our DFT code, 10 runs (229 atoms): 97 to 356 s each on 16 vCPUs (AMD EPYC, Intel Xeon).", "melt, quench and vibrations of the glass with PET-MAD, on its energy's gradient, 6 runs (110 atoms): 2,398 to 2,670 s each on 4 vCPUs (Intel Xeon).", "r²SCAN relaxation of the glass in our DFT code, 6 runs (110 atoms): 68 to 309 s each on 16 vCPUs (AMD EPYC, Intel Xeon).", "levels of the glass in our DFT code, once with HSE06 and twice with dielectric-dependent PBE0, 6 runs (110 atoms): 219 to 771 s each on 16 vCPUs (AMD EPYC, Intel Xeon)."]}